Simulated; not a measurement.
{"formula": "Sc2TiPtN", "space_group": "P4/mmm", "property": "electric field gradients and quadrupole couplings", "method": {"name": "r²SCAN", "program": "dft", "known_error": "In our tests on 74 crystals, none a known magnet or with a U, 83 quadrupole couplings lay typically 10% from the measured ones, but small ones can be far off, and in four salts with nearly degenerate d orbitals Fe's Mössbauer splittings were mostly 1.6 to 3 times too large."}, "notes": ["The gradients are for atoms at rest. Vzz is the tensor's principal value of largest size. A coupling is the size of eQVzz/h, for the isotope's tabulated quadrupole moment Q (Stone, IAEA, INDC(NDS)-0833, 2021).", "Spin–orbit coupling is left out, which can move the gradients at and beside Pt. In our tests it moved some heavy elements' by next to nothing, and Bi's in Bi₂Se₃ by over half.", "The gradients are those of the magnetic state, whose order, uneven filling of the orbitals or slight distortion can give a site a gradient or an asymmetry that the structure's symmetry forbids. Where it makes a site's atoms differ, the largest is given. An NQR line leaves out the hyperfine field of that order, which would split it."], "caution": "Some of these results are doubtful; see the notes after them.", "values": {"sites": {"Sc": {"Vzz_1e21_V_per_m2": -5.31, "asymmetry": 0.38, "Vzz_axis": "at right angles to c (towards a neighbouring N)", "isotope": "45Sc", "quadrupole_coupling_size_MHz": 28.3, "highest_NQR_line_MHz": 5.97}, "Ti": {"Vzz_1e21_V_per_m2": -12.4, "asymmetry": 0.0, "isotope": "49Ti", "quadrupole_coupling_size_MHz": 74.2, "highest_NQR_line_MHz": 15.9}, "Pt": {"Vzz_1e21_V_per_m2": null}, "N": {"Vzz_1e21_V_per_m2": -1.6, "asymmetry": 0.01, "isotope": "14N", "quadrupole_coupling_size_MHz": 0.792, "highest_NQR_line_MHz": 0.596}}}, "structure": {"cell": {"a": 4.389, "c": 4.012}, "sites": [["Sc", "2e", 0, 0.5, 0.5], ["Ti", "1a", 0, 0, 0], ["Pt", "1c", 0.5, 0.5, 0], ["N", "1b", 0, 0, 0.5]], "relaxed_in": "r²SCAN", "starting_structure": "a calculated one from the Alexandria database"}, "ground_state": {"method": "r²SCAN", "program": "dft", "energy_above_hull_meV_per_atom": 105, "magnetic_order": "antiferromagnetic"}, "notes_on_the_results": {"notes": ["In 10²¹ V/m², Vzz comes out as +25.7 (asymmetry 0.00) at Pt. That isn't given as a value, since it's what is left of large parts that cancel, on which our codes have disagreed.", "At Ti and N, a coarser mesh of k-points may change the gradient by up to a quarter, or by 0.04 × 10²¹ V/m² where it is small.", "The remaining notes are on the crystal's structure and ground state.", "Only some starts reach its moments, and DFT often gives such a metal moments that the real one lacks, so this one's may not be real."]}, "run_times": {"this_property": ["r²SCAN single point with electric field gradients, 2 runs (10 atoms, spin-polarised): 35 s (1,100 k-points) and 70 s (2,548 k-points) on 16 vCPUs (Intel Xeon)."]}}